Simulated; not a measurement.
{"formula": "CaLaCu10", "space_group": "Pmmm", "property": "relaxed structure and formation energy", "method": {"name": "r²SCAN", "program": "dft", "known_error": "On alloys and other crystals with few anions or none in our tests, it missed measured formation enthalpies by 0.05 eV per atom and volumes by 1.5% on average. Its competing phases and elements may have used any of our builds. Put on one zero, their energies agreed within 0.13 meV per atom in nine of ten, but about one magnetic run in fifty ended in another state."}, "notes": ["A learned potential took the relaxation's first steps, and DFT finished it. No distortion of lower symmetry was looked for, except any that an order of spins or orbitals brings, so the crystal may be unstable against one.", "The hull is built from a list of measured and predicted phases of these elements, in the same method. Most of those were relaxed by a learned potential and then loosely by DFT, which in a few left the potential's cell as it was.", "In our tests the cohesive energies of 22 transition metals missed by 0.4 eV per atom on average, and a compound carries its elements' errors in proportion.", "The states at the Fermi level are averaged over about 0.1 eV.", "A label such as Cu1 counts that element's sites, in the structure's order.", "The formation energy is relative to fcc Ca, double hcp La and fcc Cu.", "Our list of phases has no other structure of this formula, so none was compared."], "values": {"formation_energy_eV_per_atom": -0.128, "energy_above_hull_meV_per_atom": 0, "cohesive_energy_eV_per_atom": 3.87, "band_gap_eV": 0.0, "states_at_fermi_level_per_eV_per_atom": 0.46, "unenhanced_sommerfeld_coefficient_mJ_per_K2_per_mol_of_atoms": 1.09, "density_g_per_cm3": 7.46, "volume_Å3_per_atom": 15.11, "magnetic_order": "none", "dimensions_of_bonding": 3, "is_polar": false, "nearest_neighbours_Å": {"Cu–Cu": 2.47, "Ca–Cu": 2.89, "La–Cu": 2.97}, "neighbours": {"Ca": "18 Cu at 2.89 to 3.25 Å", "La": "18 Cu at 2.97 to 3.26 Å and 2 La at 4.03 Å", "Cu1": "8 Cu (4 at 2.52 and 4 at 2.56 Å) and 4 La at 3.25 Å [icosahedron]", "Cu2": "8 Cu (4 at 2.47 and 4 at 2.53 Å) and 4 Ca at 3.25 Å [icosahedron]", "Cu3": "9 Cu (6 at 2.49 to 2.52 and 3 at 2.94 to 3.03 Å), 1 Ca at 2.89 Å and 2 La at 2.97 Å", "Cu4": "9 Cu (6 at 2.47 to 2.50 and 3 at 2.85 to 2.94 Å), 2 Ca at 2.92 Å and 1 La at 2.98 Å", "Cu5": "8 Cu at 2.49 to 2.56 Å, 2 Ca at 3.23 Å and 2 La at 3.26 Å [icosahedron]"}, "lowest_mixture_of_other_formulas": [{"formula": "CaCu5", "space_group": "P6/mmm", "share_of_atoms": 0.5, "formation_energy_eV_per_atom": -0.115, "structure_is_from": "the Materials Project"}, {"formula": "LaCu5", "space_group": "P6/mmm", "share_of_atoms": 0.5, "formation_energy_eV_per_atom": -0.137, "structure_is_from": "the Materials Project"}], "energy_above_that_mixture_meV_per_atom": -2}, "structure": {"cell": {"a": 4.028, "b": 5.106, "c": 8.813}, "sites": [["Ca", "1a", 0, 0, 0], ["La", "1g", 0, 0.5, 0.5], ["Cu", "1d", 0.5, 0, 0.5], ["Cu", "1f", 0.5, 0.5, 0], ["Cu", "2q", 0, 0, 0.3282], ["Cu", "2r", 0, 0.5, 0.1619], ["Cu", "4v", 0.5, 0.2497, 0.2476]], "relaxed_in": "r²SCAN", "before_relaxation": {"source": "a calculated one from the Alexandria database", "space_group": "Pmmm", "cell": {"a": 4.082, "b": 5.167, "c": 8.874}, "sites": [["Ca", "1a", 0, 0, 0], ["La", "1g", 0, 0.5, 0.5], ["Cu", "1d", 0.5, 0, 0.5], ["Cu", "1f", 0.5, 0.5, 0], ["Cu", "2q", 0, 0, 0.33], ["Cu", "2r", 0, 0.5, 0.1622], ["Cu", "4v", 0.5, 0.2497, 0.2486]]}}, "notes_on_the_results": {"notes": ["The relaxed crystal is itself among the listed phases, one from Alexandria.", "No lower state came from starting with parallel spins."]}, "run_times": {"relaxation_and_ground_state": ["The learned potential PET-MAD, first guess at the structure, which DFT may not use (12 atoms): 12 s on 4 vCPUs (AMD EPYC).", "r²SCAN single point, 5 runs (12 atoms): from 17 s (180 k-points, light settings) to 52 s (480 k-points) on 4 vCPUs (Intel Xeon), summing to 2.5 min.", "r²SCAN relaxation (12 atoms, 210 k-points, 5 steps): 8 s on 16 vCPUs (AMD EPYC).", "r²SCAN single point with band energies (12 atoms, 252 k-points, bands at 240 k-points): 13 s on 16 vCPUs (AMD EPYC).", "Together these used 16 vCPU-minutes."]}}